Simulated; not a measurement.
{"formula": "GdI", "space_group": "R-3m", "property": "relaxed structure and formation energy", "method": {"name": "r²SCAN+rVV10", "program": "our DFT code", "known_error": "On layered crystals in our tests, it missed measured formation enthalpies by 0.08 eV per atom and volumes by 1.9% on average. Its competing phases and elements may have used any of our builds. Put on one zero, their energies agreed within 0.13 meV per atom in nine of ten, but about one magnetic run in fifty ended in another state."}, "notes": ["A learned potential took the relaxation's first steps, and DFT finished it. No distortion of lower symmetry was looked for, except any that an order of spins or orbitals brings, so the crystal may be unstable against one.", "The values with spin–orbit coupling rest on a further run, with no atom moved and the spins started along c. All the others leave it out. In our tests on six compounds, our DFT code and VASP differed by 0.01 eV per atom on average in the coupling's effect on the formation energy.", "The hull is built from a list of measured and predicted phases of these elements, in the same method. Most of those were relaxed by a learned potential and then loosely by DFT, which in a few left the potential's cell as it was.", "The states at the Fermi level are averaged over about 0.1 eV.", "Without a U, r²SCAN+rVV10 can turn an insulating oxide or halide with moments into a metal."], "caution": "Some of these results are doubtful; see the notes after them.", "structure": {"cell": {"a": 3.989, "c": 31.306}, "sites": [["Gd", "6c", 0, 0, 0.2097], ["I", "6c", 0, 0, 0.3895]], "relaxed_in": "r²SCAN+rVV10", "before_relaxation": {"source": "a calculated one from the Alexandria database", "space_group": "C2/m", "cell": {"a": 6.989, "b": 4.037, "c": 11.376, "beta": 102.7}, "sites": [["Gd", "4i", 0.2112, 0, 0.1244], ["I", "4i", 0.3871, 0, 0.685]]}}, "values": {"formation_energy_eV_per_atom": -1.121, "energy_above_hull_meV_per_atom": 29, "cohesive_energy_eV_per_atom": 3.99, "band_gap_eV": 0.0, "states_at_fermi_level_per_eV_per_atom": 0.2, "unenhanced_sommerfeld_coefficient_mJ_per_K2_per_mol_of_atoms": 0.46, "density_g_per_cm3": 6.56, "volume_Å3_per_atom": 35.95, "magnetic_order": "ferromagnetic", "kind_of_order_is_decided_in_this_method": false, "net_moment_μB_per_formula_unit": 7.95, "formation_energy_with_spin_orbit_eV_per_atom": -1.11, "band_gap_with_spin_orbit_eV": 0.0, "states_at_fermi_level_with_spin_orbit_per_eV_per_atom": 0.19, "dimensions_of_bonding": 2, "is_polar": false, "nearest_neighbours_Å": {"Gd–I": 3.12}, "neighbours": {"Gd": "3 I at 3.12 Å and 9 Gd (3 at 3.55 and 6 at 3.99 Å)", "I": "3 Gd at 3.12 Å"}, "lowest_mixture_of_other_formulas": [{"formula": "GdI2", "space_group": "R3m", "share_of_atoms": 0.75, "formation_energy_eV_per_atom": -1.533, "structure_is_from": "Alexandria"}, {"formula": "Gd", "share_of_atoms": 0.25}], "energy_above_that_mixture_meV_per_atom": 29}, "notes_on_the_results": {"notes": ["The crystal's relaxation began in space group C2/m with 4 atoms in the primitive cell, and ended within 0.03 Å of the higher symmetry of space group R-3m.", "Through its 3 I, Gd shares corners with 6 Gd (Gd–I–Gd 79°).", "The strongest bonds, judged by their lengths, form layers, and the shortest contact between those is I–I at 4.21 Å.", "The formation energy is relative to ferromagnetic hcp Gd and solid I₂.", "Another structure of this formula, one built by analogy with a form of GdBr, in space group P-3m1, lies 67 meV per atom above the crystal.", "The magnetic order is undecided, since the lowest states are too close to rank with confidence.", "It has no gap, as the valence and conduction bands overlap, by at least 0.63 eV.", "With spin–orbit coupling it has no gap, as the valence and conduction bands, of both spins together, overlap by at least 0.10 eV. Without it there is none, as they overlap by at least 0.14 eV. The two overlaps come from different k-points, so a change in them needn't all be the coupling's.", "r²SCAN+rVV10 can choose the wrong magnetic order in a metal."]}, "run_times": {"relaxation_and_ground_state": ["The learned potential PET-OMat, first guess at the structure, which DFT may not use (4 atoms): 10 s on 4 vCPUs (AMD EPYC).", "Our DFT code, r²SCAN+rVV10 single point, 6 runs (4 atoms, spin-polarised): from 13 s (64 k-points) to 31 s (240 k-points, light settings) on 4 vCPUs (Intel Xeon), summing to 2.1 min.", "Our DFT code, r²SCAN+rVV10 single point, 7 runs (spin-polarised, light settings): from 6 s (8 atoms, 120 k-points) to 24 s (16 atoms, 60 k-points) on 16 vCPUs, summing to 81 s.", "Our DFT code, r²SCAN+rVV10 relaxation, 6 runs (spin-polarised): from 21 s (4 atoms, 300 k-points, 5 steps) to 73 s (4 atoms, 1,620 k-points, 5 steps) on 16 vCPUs, summing to 4.2 min.", "Our DFT code, r²SCAN+rVV10 single point with band energies, 3 runs (4 atoms, 1,600 k-points, spin-polarised): from 15 s (bands at 23 k-points) to 34 s (bands at 10 k-points) on 16 vCPUs, summing to 80 s.", "Our DFT code, r²SCAN+rVV10 single point with density of states (4 atoms, 1,125 k-points, spin-polarised): 33 s on 16 vCPUs (Intel Xeon).", "Our DFT code, r²SCAN+rVV10+SOC single point with density of states (4 atoms, 1,125 k-points): 73 s on 16 vCPUs (Intel Xeon).", "Our DFT code, r²SCAN+rVV10+SOC single point with band energies (4 atoms, 1,125 k-points, bands at 15 k-points): 87 s on 16 vCPUs (Intel Xeon).", "Together these used 2.9 vCPU-hours."]}}